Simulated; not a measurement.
{"formula": "Ca3Ni2Si3", "space_group": "Cmcm", "property": "electric field gradients and quadrupole couplings", "method": {"name": "r²SCAN", "program": "our DFT code", "known_error": "In our tests on 74 crystals, 83 quadrupole couplings of various elements lay typically 10% from the measured ones, and within 25% four times in five, though small ones can be far off."}, "notes": ["The gradients are for atoms at rest. Vzz is the tensor's principal value of largest size. A coupling is the size of eQVzz/h, for the isotope's tabulated quadrupole moment Q (Stone, IAEA, INDC(NDS)-0833, 2021). A site's number counts its element's sites in the structure's order.", "The gradient at Ni is less sure than the known error says. In our repeats of gradients over 0.3 × 10²¹ V/m² that passed our other checks, our DFT code's and VASP's sizes differed by over a quarter at 17 of 48 sites of Ni and 12 of 44 of Ir, against 4% of all others."], "caution": "Some of these results are doubtful; see the notes after them.", "structure": {"cell": {"a": 4.036, "b": 10.832, "c": 14.179}, "sites": [["Ca", "4c", 0, 0.1383, 0.25], ["Ca", "8f", 0, 0.4348, 0.1077], ["Ni", "8f", 0, 0.2754, 0.6044], ["Si", "4c", 0, 0.8342, 0.25], ["Si", "8f", 0, 0.1697, 0.0385]], "relaxed_in": "r²SCAN", "starting_structure": "a calculated one from the Alexandria database"}, "values": {"sites": {"Ca1": {"Vzz_1e21_V_per_m2": 1.25, "asymmetry": 0.35, "Vzz_axis": "along b", "isotope": "43Ca", "quadrupole_coupling_size_MHz": 1.23, "highest_NQR_line_MHz": 0.261}, "Ca2": {"Vzz_1e21_V_per_m2": 1.78, "asymmetry": 0.99, "isotope": "43Ca", "quadrupole_coupling_size_MHz": 1.75, "highest_NQR_line_MHz": 0.336}, "Ni": {"Vzz_1e21_V_per_m2": 0.62, "asymmetry": 0.17, "isotope": "61Ni", "quadrupole_coupling_size_MHz": 2.42, "highest_NQR_line_MHz": 1.21}, "Si1": {"Vzz_1e21_V_per_m2": 1.21, "asymmetry": 0.09}, "Si2": {"Vzz_1e21_V_per_m2": 3.94, "asymmetry": 0.13}}}, "ground_state": {"method": "r²SCAN", "program": "our DFT code", "energy_above_hull_meV_per_atom": 79, "magnetic_order": "none"}, "notes_on_the_results": {"notes": ["At Ni, Si1 and Si2, a coarser mesh of k-points may change the gradient by up to a quarter, or by 0.04 × 10²¹ V/m² where it is small.", "Where the asymmetry is near 1, Vzz's sign and axis say little."]}, "run_times": {"this_property": ["Our DFT code, r²SCAN single point with electric field gradients, 2 runs (16 atoms): 12 s (288 k-points) and 22 s (648 k-points) on 16 vCPUs (AMD EPYC)."]}}